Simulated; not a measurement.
{"step": "Ru(acac)2(CO)2* → Ru(acac)(CO)2* + acac*", "covered_by": "O*, 10 in the cell, or 5.9 a nm²", "abbreviations": {"acac": "acetylacetonate, C5H7O2"}, "face": "Ru(10-15)", "about": "Part of a network of reactions for the thermal atomic layer deposition of Ru on itself. The slab was cut from the crystal at rev-vdW-DF2's lattice (a = 2.711, c = 4.276 Å), and is 7.2 Å thick, with its lowest 50% of atoms held. It has narrow (0001) terraces, between steps of both close-packed sorts. In rev-vdW-DF2's tests of this slab with Cl, CO and an adatom, a finer k-mesh than the energies' moved an energy of adsorption by up to 0.01 eV (0.6%), a wider cell (where the site was the same) by 0.01 eV (0.6%), and more held layers by 0.13 eV (7.0%), where the percentages are of those energies' mean size.", "method": "Plane-wave PAW DFT in our DFT code. rev-vdW-DF2 made the structures and vibrations, from starts that learned potentials proposed, and r²SCAN+rVV10, optB88-vdW and RPBE are single points on those structures. optB88-vdW is close kin to rev-vdW-DF2, so their agreement shows little. RPBE has no dispersion, so it binds large fragments too weakly, to the slab and to each other. A star marks what is adsorbed. Energies are electronic, with no zero-point energy unless they say so. PET-MAD ran with D3 dispersion. The slab is Ru100, with its lowest 50 atoms held, in a cell of 1.69 nm² by 27.5 Å, with a dipole correction. Its k-mesh is 2×2 shifted for structures and 2×2 shifted for energies, which are extrapolated from a Gaussian smearing of 0.2 eV. Each energy had a search for lower electronic states. rev-vdW-DF2's also tested for a magnet, and the other methods have spin only where it found one. In a bond or a structure the slab's atoms are marked (s) and the layer's (l), and z is from the slab's highest atom under the layer alone. Atoms count as bonded within 1.22 times the sum of their covalent radii plus 0.1 Å, and hollows of different stacking aren't told apart. Wavenumbers are with the slab held still, so by the reduced mass the stretch of a bond to one of its atoms is too low, by up to about half where that atom is much the lighter. The layer is held still too, so the stretch of a heavy atom's bond to one of its light atoms can be several times too low. The layer's copies are spectators, and whatever the equation names is added to them. Every structure has that same count, which stay whole on the slab but are arranged anew, and its energy is taken against the layer alone, as its own search arranged it, which needn't be the lowest way. What is added can squeeze the spectators into the rest of a small cell, which can cost more than on a wide face at this coverage. Only a metal atom that is added, bare or in a complex, may bond to spectators, and not if one of its ligands is their like. Any other bond to one counts as another species, and so as another step. Whether such a layer would form, or last at a process's temperature, isn't tested here. Each reactant and product is at its lowest found, in a cell of its own with the whole layer. But Ru(acac)2(CO)2* was sought by landing the free molecule, so a lower form may lie behind a barrier. A path may pass through such a form, and the values still count from the given one.", "the_layer_alone_in_rev-vdW-DF2": {"copies_by_their_bonds": {"O to 3 Ru": 8, "O to 2 Ru": 2}}, "search": "The learned potential PET-MAD began 32 scans, tried tops in 128 further arrangements of the spectators, and refined the lowest. A further search put DFT's top on the clean face among the spectators. DFT tried only the lowest few paths, and a lower one may exist. Moves between sites, of the spectators too, are taken to be faster than the step.", "known_errors": ["Against 15 barriers of small molecules on Ru, Rh, Ir and NiAl, derived from measurements (three are those of functionals that match molecular beams, one of them RPBE), the mean absolute error was 0.41 eV (46% of the mean size) in rev-vdW-DF2, 0.50 (55%) in r²SCAN+rVV10, 0.35 (39%) in optB88-vdW and 0.16 (18%) in RPBE. On average rev-vdW-DF2 put the 7 from the gas 0.56 eV (77%) too low, the 5 splittings on the surface 0.29 eV (31%) too low and the 3 recombinations 0.28 eV (22%) too high. In rev-vdW-DF2, 29 differences between them of over 0.2 eV (0.87 on average) were 58% off, and 86% had the right sign. So rev-vdW-DF2 missed our pass mark (0.2 eV and 25%, with differences under 50% off and 85% right in sign). RPBE met it. Trends between faces are barely tested. No measured case had a halogen, a precursor or a large ligand, or was on Mo or a silicide.", "In all 26 whole reactions that were checked against tabulated enthalpies (of metal halides, carbonyls and RuO₄), all four methods put the way from the gaseous precursor to the film too far uphill, by a mean 1.6 to 1.9 eV a molecule (47% to 57% of the mean size). Their spread doesn't show this error, and how it's shared among the steps is unknown.", "That check is of clean faces. Among spectators only two values were checked, water's binding among O on Ru and CO's barrier to burning among O on Rh (with 0.44 of a layer, against the measured 0.5), and the mean absolute error was 0.18 eV (20% of the mean size) in rev-vdW-DF2, 0.33 (37%) in r²SCAN+rVV10, 0.18 (21%) in optB88-vdW and 0.27 (30%) in RPBE. These are too few for a pass.", "A lower arrangement may exist. A fragment that is no step's reactant has seldom had such a start.", "Of 161 random states and tops on covered faces, a search twice as long from another seed found one lower by over 0.1 eV for 29 (18%), by 1.12 eV at most, and only a higher one for 25. It found one for 1 of the 2 that had none.", "In 14 random cases with no spin in the narrower cells, VASP's r²SCAN+rVV10 gave the saddles' heights over their two ends within 0.008 eV of this program's on average (1.0% of their mean size), and 0.04 eV at worst."], "outcome": "The top is a saddle that was converged on DFT's forces, with a negative curvature along its mode. DFT relaxations from its two sides gave the structures before and after it. Those could stop at 0.05 eV/Å, so either may be a shelf and no true minimum. It's the highest point of a path of several stages, not all of which DFT followed. The reactants are still whole on both sides of this saddle, so it only changes how they're bound. A further search went on from there towards the products, and its top lies 1.07 eV lower in rev-vdW-DF2.", "top_above_the_reactants_eV": {"clean": {"rev-vdW-DF2": 0.28, "r²SCAN+rVV10": 0.12, "optB88-vdW": 0.22, "RPBE": 0.6}}, "top_above_the_free_molecule_eV": {"clean": {"rev-vdW-DF2": -3.34, "r²SCAN+rVV10": -4.15, "optB88-vdW": -3.31, "RPBE": 0.25}}, "entrance": "PET-MAD pressed the molecule through the layer onto the slab and lifted it off in several ways, and DFT relaxed only the highest point of the lowest one or two, with the height of its centre held and springs that keep its bonds from stretching far, which can raise it. A point whose layer then moved by over 0.8 Å is passed over, so the easiest way in may be lower. It lay 3.6 Å from the slab, and at -0.56 eV against the free molecule in rev-vdW-DF2. So no clear barrier over the gas was seen, but the potential may hide one further in.", "rates": {"about": "By transition-state theory, at kT/h over the highest in free energy of the top and the two sides, with no tunnelling, diffusion or count of equivalent paths. Where two fragments meet, a constant is per site, and is to be multiplied by both coverages. The adsorbate's atoms vibrate harmonically on a rigid slab, with imaginary modes and those under 50 cm⁻¹ raised to that, which understates the entropy of what is loosely bound. They leave out the layer's own vibrations and the entropy of its arrangements. The products apart have no energy here, so no rise to them is counted.", "°C": [200, 300, 400], "from_the_gas": {"about": "Of an ideal gas that is trapped at every collision, and then either leaves or takes this step, on 15 sites a nm². It assumes a free way to where the path begins, which may be a ready hole in the layer, so the real chance may be orders of magnitude lower.", "collisions_per_site_and_s_at_10_Pa": [4300.0, 3900.0, 3600.0], "log10_chance_per_collision_if_the_way_in_is_free": {"rev-vdW-DF2": [-0.1, -0.9, -1.9], "r²SCAN+rVV10": [0.0, 0.0, 0.0], "optB88-vdW": [0.0, 0.0, -0.5], "RPBE": [-36.8, -31.8, -28.2], "range": [36.8, 31.8, 28.2], "range_without_RPBE": [0.1, 0.9, 1.9]}}}, "in_rev-vdW-DF2": {"apart": {"Ru(acac)2(CO)2*": "Ru to 1 Ru; O to 1 Ru (×3); C to 2 Ru; C to 1 Ru"}, "along_the_path": {"before": {"eV_against_the_top_on_the_structures_mesh": -0.81, "parting_Ru1–O7_Å": 2.11, "bonded": "Ru to 1 Ru; C to 1 Ru (×3); O to 1 Ru (×4); C to 2 Ru"}, "top": {"eV_against_the_top_on_the_structures_mesh": 0.0, "parting_Ru1–O7_Å": 2.15, "bonded": "Ru to 2 Ru; C to 1 Ru (×3); O to 1 Ru (×4); C to 2 Ru"}, "after": {"eV_against_the_top_on_the_structures_mesh": -0.56, "parting_Ru1–O7_Å": 2.2, "bonded": "Ru to 3 Ru; C to 1 Ru (×4); O to 1 Ru (×3)"}}, "at_the_top": {"bonds_to_the_slab_Å": {"Ru1–Ru(s)": [2.72, 3.03], "C6–Ru(s)": [2.43], "O7–Ru(s)": [2.16], "C8–Ru(s)": [2.19], "C10–Ru(s)": [2.4], "O15–Ru(s)": [2.11], "O29–Ru(s)": [2.2], "C32–Ru(s)": [2.03, 2.45], "O33–Ru(s)": [2.2]}, "own_bonds_Å": {"C2–C6": 1.5, "Ru1–O7": 2.15, "C6–O7": 1.35, "C6–C8": 1.43, "C8–C10": 1.44, "C10–C11": 1.51, "C10–O15": 1.32, "C16–C20": 1.51, "Ru1–O21": 2.1, "C20–O21": 1.28, "C20–C22": 1.41, "C22–C24": 1.4, "C24–C25": 1.5, "Ru1–O29": 2.23, "C24–O29": 1.3, "Ru1–C30": 1.86, "C30–O31": 1.16, "Ru1–C32": 1.96, "C32–O33": 1.23}, "bader_charge_e": -0.89, "bader_charges_e": {"Ru1": 1.06, "C2": 0.02, "C6": 0.55, "O7": -1.1, "C8": -0.13, "C10": 0.62, "C11": 0.02, "O15": -1.04, "C16": 0.02, "C20": 0.75, "O21": -1.08, "C22": -0.04, "C24": 0.7, "C25": 0.01, "O29": -1.12, "C30": 0.95, "O31": -1.09, "C32": 0.58, "O33": -1.09}, "work_function_eV": {"the_layer_alone": 5.87, "with_it": 4.5}, "wavenumbers_cm-1": "157i 14i 48 60 65 70 89 90 95 108 117 132 136 143 147 171 175 177 184 198 201 220 228 245 260 281 294 320 341 363 391 397 402 428 435 457 471 486 505 513 530 545 552 577 624 631 647 776 802 852 870 922 929 947 982 990 998 1003 1005 1009 1015 1119 1182 1195 1248 1270 1319 1336 1345 1345 1348 1351 1397 1407 1415 1417 1419 1420 1426 1428 1445 1488 1492 1514 1988 2925 2927 2940 2953 2996 2999 3001 3009 3036 3047 3053 3055 3074 3112", "to_the_nearest_spectators_Å": ["H14–O(l) 2.25", "H4–O(l) 2.27", "H5–O(l) 2.62"]}}, "notes": ["On the clean face, the reactants are still whole on both sides of the saddle, so it only changes how they're bound.", "The two faces' tops are bound in unlike ways, so their difference includes a change of path.", "In RPBE the reactant lies above the free molecule at this structure, so barriers and rates from that state mean little there."], "doubts": ["Some of these results are doubtful; see the notes after them."], "notes_on_the_results": {"doubts": ["In rev-vdW-DF2 1 of 5 starts of Ru(acac)2(CO)2* on the clean face didn't stay as they were. The lowest of those became Ru(acac)2(CO)* + CO*, 0.40 eV below the given state, which may be short-lived."]}, "run_times": ["a search for a fragment's layers with the learned potential PET-MAD (140 atoms): 4,876 s on 16 vCPUs (AMD EPYC).", "anneals by molecular dynamics, and relaxations with a learned potential, and not DFT (110 atoms): 48 s on one shared H100.", "relaxations with a learned potential, and not DFT (110 atoms): 1 s on one shared H100.", "rev-vdW-DF2 relaxation of a slab in our DFT code, 5 runs (110 atoms): 116 to 349 s each on 16 vCPUs (AMD EPYC, Intel Xeon).", "rev-vdW-DF2 single point on a slab in our DFT code, with a search for lower electronic states, 4 runs (110 to 143 atoms): 84 to 1,625 s each on 16 vCPUs (AMD EPYC, Intel Xeon).", "a search for a fragment's poses with the learned potential PET-MAD (133 atoms): 3,093 s on 16 vCPUs (AMD EPYC).", "a search for a step's saddles with the learned potential PET-MAD, 4 runs (133 to 143 atoms): 1,696 to 5,589 s each on 16 vCPUs (AMD EPYC, Intel Xeon).", "a search for a fragment's poses among spectators with the learned potential PET-MAD (143 atoms): 1,763 s on 16 vCPUs (AMD EPYC).", "rev-vdW-DF2 search for a saddle and its ends in our DFT code, with the learned potential PET-MAD choosing the steps, 2 runs (143 atoms): 3,029 to 14,011 s each on 16 vCPUs (Intel Xeon).", "r²SCAN+rVV10 single point on a slab in our DFT code, with a search for lower electronic states, 2 runs (110 to 143 atoms): 303 to 397 s each on 16 vCPUs (AMD EPYC).", "optB88-vdW single point on a slab in our DFT code, with a search for lower electronic states, 2 runs (110 to 143 atoms): 210 to 216 s each on 16 vCPUs (Intel Xeon).", "RPBE single point on a slab in our DFT code, with a search for lower electronic states, 2 runs (110 to 143 atoms): 164 to 212 s each on 16 vCPUs (Intel Xeon).", "rev-vdW-DF2 force constants of an adsorbate by finite differences in our DFT code, 6 runs (143 atoms): 1,862 to 5,125 s each on 16 vCPUs (Intel Xeon)."]}